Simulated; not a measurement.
{"step": "Mo((CH3)3CN)2(N(CH3)2)* → Mo((CH3)3CN)(N(CH3)2)* + (CH3)3CN*", "face": "Mo(321)", "about": "Part of a network of reactions for the thermal atomic layer deposition of Mo on itself. The slab was cut from the crystal at rev-vdW-DF2's lattice (a = 3.149 Å), and is 8.2 Å thick, with its lowest 45% of atoms held. It has narrow (110) terraces, between close-packed steps. In rev-vdW-DF2's tests of this slab with Cl, CO and an adatom, a finer k-mesh than the energies' moved an energy of adsorption by up to 0.02 eV (0.9%), a wider cell (where the site was the same) by 0.010 eV (0.5%), and more held layers by 0.007 eV (0.4%), where the percentages are of those energies' mean size.", "method": "Plane-wave PAW DFT in our DFT code. rev-vdW-DF2 made the structures and vibrations, from starts that learned potentials proposed, and r²SCAN+rVV10, optB88-vdW and RPBE are single points on those structures. optB88-vdW is close kin to rev-vdW-DF2, so their agreement shows little, and RPBE has no dispersion, so it binds large fragments too weakly. A star marks what is adsorbed. Each fragment is alone in its cell on a clean face, where a film that grows is crowded and rough. Energies are electronic, with no zero-point energy unless they say so. The slab is Mo99, with its lowest 45 atoms held, in a cell of 1.67 nm² by 27.5 Å, with a dipole correction. Its k-mesh is 2×2 shifted for structures and 2×2 shifted for energies, which are extrapolated from a Gaussian smearing of 0.2 eV. Each energy had a search for lower electronic states. rev-vdW-DF2's also tested for a magnet, and the other methods have spin only where it found one. Wavenumbers are with the slab held still, so by the reduced mass the stretch of a bond to one of its atoms is too low, by up to about half where that atom is much the lighter. Reactants and products are each at their lowest found, and apart, from runs that aren't among those timed here. Atoms count as bonded within 1.22 times the sum of their covalent radii plus 0.1 Å, and hollows of different stacking aren't told apart.", "search": "The learned potential PET-MAD began 18 scans and 40 guesses with the bonds half made, and refined the lowest, which it also tried at 24 other places. Another learned potential climbed from 32 copies of the lowest tops. DFT tried 4 of the lowest paths, and a lower one may exist. Moves between sites and conformers are taken to be faster than the step. One calculator jumped between all these structures, which is the likely cause of any warning on its trajectory's energy.", "known_errors": ["Against 15 barriers of small molecules on Ru, Rh, Ir and NiAl, derived from measurements (three are those of functionals that match molecular beams, one of them RPBE), the mean absolute error was 0.41 eV (46% of the mean size) in rev-vdW-DF2, 0.50 (55%) in r²SCAN+rVV10, 0.35 (39%) in optB88-vdW and 0.16 (18%) in RPBE. On average rev-vdW-DF2 put the 7 from the gas 0.56 eV (77%) too low, the 5 splittings on the surface 0.29 eV (31%) too low and the 3 recombinations 0.28 eV (22%) too high. In rev-vdW-DF2, 29 differences between them of over 0.2 eV (0.87 on average) were 58% off, and 86% had the right sign. So rev-vdW-DF2 missed our pass mark (0.2 eV and 25%, with differences under 50% off and 85% right in sign). RPBE met it. Trends between faces are barely tested. No measured case had a halogen, a precursor or a large ligand, or was on Mo or a silicide.", "In all 26 whole reactions that were checked against tabulated enthalpies (of metal halides, carbonyls and RuO₄), all four methods put the way from the gaseous precursor to the film too far uphill, by a mean 1.6 to 1.9 eV a molecule (47% to 57% of the mean size). Their spread doesn't show this error, and how it's shared among the steps is unknown.", "A random 162 steps were searched again on PET-MAD alone, about three times as hard and from another seed. In rev-vdW-DF2 its top was over 0.1 eV lower (about 14% of a typical barrier) in 24, and that much higher in 11. Only 10 of the lower ones were converged saddles that lead to the products, and those were at most 0.5 eV lower.", "As a test of the program alone, VASP made r²SCAN+rVV10 single points on the same structures for 1099 steps of smaller fragments without spin. Its barriers differed from our DFT code's by a mean 0.004 eV (0.6% of their mean size), and by at most 0.03."], "outcome": "The top is a saddle that was converged on DFT's forces, with a negative curvature along its mode. DFT relaxations from its two sides gave the structures before and after it. Those could stop at 0.05 eV/Å, so either may be a shelf and no true minimum.", "top_above_the_reactants_eV": {"rev-vdW-DF2": 0.44, "r²SCAN+rVV10": 0.46, "optB88-vdW": 0.53, "RPBE": 0.64, "range": "0.20 eV, 39% of their mean size (0.09 eV without RPBE)"}, "reaction_energy_eV": {"rev-vdW-DF2": -0.87, "r²SCAN+rVV10": -1.03, "optB88-vdW": -0.75, "RPBE": -1.18, "range": "0.43 eV, 45% of their mean size (0.28 eV without RPBE)", "signs": "agree"}, "rates": {"about": "By transition-state theory, at kT/h over the highest in free energy of the top and the two sides, with no tunnelling, diffusion or count of equivalent paths. Where two fragments meet, a constant is per site, and is to be multiplied by both coverages. The adsorbate's atoms vibrate harmonically on a rigid slab, with imaginary modes and those under 50 cm⁻¹ raised to that, which understates the entropy of what is loosely bound.", "°C": [200, 300, 400], "forward": {"rev-vdW-DF2_zero_point_change_to_the_top_eV": -0.03, "rev-vdW-DF2_prefactor_over_the_top_at_300_°C_per_s": "2.4e+12", "log10_rate_constant_per_s": {"rev-vdW-DF2": [8.1, 8.9, 9.4], "r²SCAN+rVV10": [7.9, 8.7, 9.2], "optB88-vdW": [7.1, 8.0, 8.7], "RPBE": [5.9, 7.1, 7.9], "range": [2.2, 1.8, 1.5], "range_without_RPBE": [1.0, 0.9, 0.7]}}, "backward": {"rev-vdW-DF2_zero_point_change_to_the_top_eV": 0.0, "rev-vdW-DF2_prefactor_over_the_top_at_300_°C_per_s": "4.2e+11", "log10_rate_constant_per_s": {"rev-vdW-DF2": [-2.2, 0.2, 1.9], "r²SCAN+rVV10": [-4.2, -1.4, 0.5], "optB88-vdW": [-2.0, 0.4, 2.0], "RPBE": [-7.7, -4.4, -2.0], "range": [5.7, 4.8, 4.0], "range_without_RPBE": [2.2, 1.8, 1.5]}}}, "in_rev-vdW-DF2": {"apart": {"Mo((CH3)3CN)2(N(CH3)2)*": "Mo to 6 Mo; N to 1 Mo (×2); N to 2 Mo", "Mo((CH3)3CN)(N(CH3)2)*": "Mo to 6 Mo; N to 3 Mo; N to 1 Mo", "(CH3)3CN*": "N to 3 Mo"}, "along_the_path": {"before": {"eV_against_the_top_on_the_structures_mesh": -0.33, "parting_Mo1–N29_Å": 2.17, "bonded": "Mo to 6 Mo; N to 2 Mo (×2); N to 1 Mo"}, "top": {"eV_against_the_top_on_the_structures_mesh": 0.0, "parting_Mo1–N29_Å": 3.24, "bonded": "Mo to 6 Mo; C to 1 Mo; N to 2 Mo (×2); N to 1 Mo"}, "after": {"eV_against_the_top_on_the_structures_mesh": -0.32, "parting_Mo1–N29_Å": 3.83, "bonded": "Mo to 6 Mo; C to 1 Mo; N to 2 Mo; N to 3 Mo; N to 1 Mo"}}, "at_the_top": {"bonds_to_the_slab_Å": {"Mo1–Mo(s)": [2.43, 2.64, 2.72, 3.04, 3.06, 3.07], "C11–Mo(s)": [2.68], "N15–Mo(s)": [2.16, 2.21], "N29–Mo(s)": [2.0, 2.03], "N34–Mo(s)": [2.25]}, "own_bonds_Å": {"C2–C6": 1.54, "C6–C7": 1.53, "C6–C11": 1.54, "Mo1–N15": 2.04, "C6–N15": 1.5, "C16–C20": 1.53, "C20–C21": 1.54, "C20–C25": 1.54, "C20–N29": 1.48, "Mo1–N34": 2.16, "C30–N34": 1.47, "N34–C35": 1.47}, "bader_charge_e": -1.81, "bader_charges_e": {"Mo1": 0.64, "C2": -0.01, "C6": 0.35, "C7": -0.02, "C11": -0.07, "N15": -1.19, "C16": 0.01, "C20": 0.36, "C21": 0.0, "C25": 0.02, "N29": -1.18, "C30": 0.29, "N34": -1.09, "C35": 0.28}, "work_function_eV": {"clean": 4.46, "with_it": 3.53}, "d_band_centre_of_the_bonded_atoms_when_clean_eV": -0.19, "largest_move_of_a_slab_atom_Å": 0.19, "wavenumbers_cm-1": "71i 58 71 75 79 89 98 108 115 135 150 170 183 207 218 228 232 236 244 260 267 285 289 292 302 325 338 343 361 362 373 415 423 462 481 492 501 514 538 557 759 771 868 875 890 893 896 906 928 933 940 965 992 1003 1005 1009 1055 1092 1104 1120 1152 1177 1181 1188 1199 1200 1274 1316 1330 1335 1342 1359 1363 1373 1382 1389 1397 1408 1413 1417 1420 1421 1425 1429 1430 1437 1440 1447 1454 1468 2675 2736 2745 2826 2829 2860 2875 2887 2892 2917 2928 2928 2944 2950 2963 2966 2976 2984 2987 2991 2994 2998 3007 3027", "structure_Å": "Mo1 0.00 0.00 0.76; C2 1.29 1.05 3.15; H3 0.35 1.61 3.19; H4 1.79 1.15 4.13; H5 1.08 -0.03 3.02; C6 2.20 1.59 2.03; C7 2.41 3.08 2.26; H8 1.45 3.63 2.21; H9 2.87 3.27 3.25; H10 3.12 3.52 1.52; C11 3.57 0.90 2.14; H12 4.00 1.00 3.15; H13 3.46 -0.20 1.95; H14 4.29 1.40 1.44; N15 1.55 1.33 0.70; C16 2.80 -2.73 3.46; H17 3.70 -2.85 2.84; H18 2.62 -1.66 3.61; H19 3.01 -3.18 4.45; C20 1.60 -3.42 2.80; C21 1.89 -4.92 2.66; H22 1.03 -5.44 2.22; H23 2.12 -5.37 3.64; H24 2.77 -5.08 2.00; C25 0.34 -3.22 3.66; H26 -0.52 -3.71 3.18; H27 0.11 -2.15 3.77; H28 0.48 -3.65 4.66; N29 1.36 -2.85 1.46; C30 -2.19 1.24 2.58; H31 -1.64 2.15 2.29; H32 -1.86 0.92 3.59; H33 -3.27 1.49 2.65; N34 -1.99 0.16 1.59; C35 -2.71 -1.01 2.13; H36 -3.80 -0.80 2.18; H37 -2.55 -1.88 1.48; H38 -2.35 -1.25 3.15; Mo(s) 2.22 0.60 -1.28; Mo(s) -0.21 -0.82 -1.52; Mo(s) 0.10 2.26 -0.60; Mo(s) -2.24 0.81 -0.55; Mo(s) -0.10 -3.00 0.11; Mo(s) 2.41 -1.75 0.12; Mo(s) 4.75 -0.27 0.04"}}, "notes": ["Whatever has over nine atoms other than H is in a wider cell than the rest. Each energy is taken against its own cell's clean slab."], "doubts": ["Some of these results are doubtful; see the notes after them."], "notes_on_the_results": {"doubts": ["Mo((CH3)3CN)(N(CH3)2)* has a ligand that touches its Mo only by another atom than the usual N, which is 3.60 Å away."]}, "run_times": ["a search for a fragment's poses with the learned potential PET-MAD (137 atoms): 1,221 s on 16 vCPUs (AMD EPYC).", "a search for a step's saddles with the learned potential PET-MAD (137 atoms): 790 s on 16 vCPUs (Intel Xeon).", "rev-vdW-DF2 search for a saddle and its ends in our DFT code, with the learned potential PET-MAD choosing the steps, 2 runs (137 atoms): 1,187 to 7,229 s each on 16 vCPUs (Intel Xeon).", "rev-vdW-DF2 relaxation of a slab in our DFT code (99 atoms): 82 s on 16 vCPUs (AMD EPYC).", "rev-vdW-DF2 single point on a slab in our DFT code, with a search for lower electronic states, 3 runs (99 to 137 atoms): 55 to 1,168 s each on 16 vCPUs (AMD EPYC).", "r²SCAN+rVV10 single point on a slab in our DFT code, with a search for lower electronic states, 2 runs (99 to 137 atoms): 239 to 1,453 s each on 16 vCPUs (AMD EPYC, Intel Xeon).", "optB88-vdW single point on a slab in our DFT code, with a search for lower electronic states, 2 runs (99 to 137 atoms): 105 to 357 s each on 16 vCPUs (AMD EPYC, Intel Xeon).", "RPBE single point on a slab in our DFT code, with a search for lower electronic states, 2 runs (99 to 137 atoms): 40 to 185 s each on 16 vCPUs (AMD EPYC, Intel Xeon).", "searches for saddles and their ends with a learned potential, and not DFT (137 atoms): 43 s on one shared H100.", "rev-vdW-DF2 force constants of an adsorbate by finite differences in our DFT code, 7 runs (137 atoms): 1,556 to 3,929 s each on 16 vCPUs (AMD EPYC, Intel Xeon)."]}